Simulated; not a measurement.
{"material": "Rh(111) on Ti-ended Ti₂SC(0001) (211 MAX structure)", "family": "metal films on ceramics with which they would react", "design": {"metal": "Rh(111)", "substrate": "Ti2SC(0001):Ti"}, "interface": "Rh(111) on Ti-ended Ti₂SC(0001) (211 MAX structure)", "metal_structure": "fcc", "model": "A clean film on a clean face, at 0 K. It is strained to a common cell with at least six of its atoms to a layer, and never to a smaller one or a multiple of that, even where the two lattices match, so it usually meets the face at many different sites. The work of adhesion is the work to part them, or twice the metal's surface energy if that is less. The contact angle follows from it by the Young–Dupré equation.", "method": "r²SCAN+rVV10 with PAW at 450 eV, in the DFT code. The learned potential PET-MAD searched for the face's reconstruction and the film's placing, and DFT relaxed the lowest that it found, with the ceramic's lower half held and the film's outer layers rigid. There is no dipole correction. Each material's crystal and surface energy, and an insulator's band edges, were calculated once beforehand, and aren't among this design's timed runs.", "check_against_measurements": {"summary": "This method failed its check. On 45 pairs that would react, changes in the work of adhesion were 1.3 J/m² from those of liquid drops, mostly read at second hand, where 0.45 was allowed and predicting none gives 0.94. Under half of the large changes had the right sign. The drops' works were divided by 0.78, for temperature. A real drop lies on the products of its reaction, while this film lies on the unreacted crystal. The angle was not scored, and the height and any barrier are unchecked.", "properties": {}}, "warnings": ["This face's ending names its highest atoms, or an ionic crystal's highest cation, which needn't make up its whole outer plane."], "work_of_adhesion_J_per_m2": 5.34, "work_to_part_J_per_m2": 5.69, "work_to_part_before_sides_relax_J_per_m2": 5.9, "work_to_part_by_PET_MAD_J_per_m2": 5.27, "given_back_as_sides_relax_J_per_m2": {"film": 0.1, "ceramic": 0.11}, "contact_angle_degrees": 0, "metal_surface_energy_J_per_m2": 2.67, "ceramic_surface_energy_mean_of_both_faces_J_per_m2": 2.76, "first_layer_above_highest_ceramic_atom_angstrom": 2.18, "first_layer_to_nearest_ceramic_atom": {"Rh–S": {"least_angstrom": 6.21, "mean_angstrom": 6.25, "film_atoms": 13, "film_atoms_near_the_least": 13, "near_means_within_angstrom": 0.35}, "Rh–Ti": {"least_angstrom": 2.37, "mean_angstrom": 2.51, "film_atoms": 13, "film_atoms_near_the_least": 12, "near_means_within_angstrom": 0.35}, "Rh–C": {"least_angstrom": 3.32, "mean_angstrom": 3.52, "film_atoms": 13, "film_atoms_near_the_least": 11, "near_means_within_angstrom": 0.35}}, "in_the_top_angstrom_of_a_cell_of_the_bare_face": "1 Ti", "area_angstrom2": 79.6, "film_principal_strains": [-0.0074, -0.0074], "angle_as_laid_between_film_shortest_in_plane_bond_and_face_shortest_repeat_degrees": 13.9, "k_mesh": [3, 3, 1], "crystals": ["Ti₂SC is indexed in P63/mmc, with a = 3.195 Å, c = 11.201 Å, as DFT relaxed it. It started from the Crystallography Open Database's entry 9008971, which PET-MAD relaxed first."], "structure_relaxed_by_PET_MAD": {"cell_angstrom": [[-4.793, 8.302, 0.0], [-9.586, 0.0, 0.0], [0.0, 0.0, 29.332]], "elements": ["S", "S", "S", "S", "S", "S", "S", "S", "S", "Ti", "Ti", "Ti", "Ti", "Ti", "Ti", "Ti", "Ti", "Ti", "C", "C", "C", "C", "C", "C", "C", "C", "C", "Ti", "Ti", "Ti", "Ti", "Ti", "Ti", "Ti", "Ti", "Ti", "S", "S", "S", "S", "S", "S", "S", "S", "S", "Ti", "Ti", "Ti", "Ti", "Ti", "Ti", "Ti", "Ti", "Ti", "C", "C", "C", "C", "C", "C", "C", "C", "C", "Ti", "Ti", "Ti", "Ti", "Ti", "Ti", "Ti", "Ti", "Ti", "Rh", "Rh", "Rh", "Rh", "Rh", "Rh", "Rh", "Rh", "Rh", "Rh", "Rh", "Rh", "Rh", "Rh", "Rh", "Rh", "Rh", "Rh", "Rh", "Rh", "Rh", "Rh", "Rh", "Rh", "Rh", "Rh", "Rh", "Rh", "Rh", "Rh", "Rh", "Rh", "Rh", "Rh", "Rh", "Rh", "Rh", "Rh", "Rh", "Rh", "Rh", "Rh", "Rh", "Rh", "Rh", "Rh", "Rh", "Rh", "Rh", "Rh", "Rh", "Rh"], "positions_angstrom": [[-1.598, 0.922, 5.5], [-4.794, 0.922, 5.5], [-7.989, 0.922, 5.5], [-3.196, 3.69, 5.5], [-6.391, 3.69, 5.5], [-9.587, 3.69, 5.5], [-4.794, 6.457, 5.5], [-7.989, 6.457, 5.5], [-11.184, 6.457, 5.5], [-3.196, 1.845, 7.004], [-6.392, 1.845, 7.004], [-9.587, 1.845, 7.004], [-4.794, 4.612, 7.004], [-7.99, 4.612, 7.004], [-11.185, 4.612, 7.004], [-6.392, 7.38, 7.004], [-9.587, 7.38, 7.004], [-12.783, 7.38, 7.004], [-0.0, 0.0, 8.258], [-3.196, 0.0, 8.258], [-6.391, 0.0, 8.258], [-1.598, 2.768, 8.258], [-4.794, 2.768, 8.258], [-7.989, 2.768, 8.258], [-3.196, 5.535, 8.258], [-6.391, 5.535, 8.258], [-9.587, 5.535, 8.258], [-1.598, 0.922, 9.351], [-4.793, 0.922, 9.351], [-7.989, 0.922, 9.351], [-3.195, 3.69, 9.351], [-6.391, 3.69, 9.351], [-9.586, 3.69, 9.351], [-4.793, 6.457, 9.351], [-7.989, 6.457, 9.351], [-11.184, 6.457, 9.351], [-3.191, 1.84, 11.057], [-6.388, 1.844, 11.056], [-9.58, 1.836, 11.053], [-4.792, 4.614, 11.062], [-7.986, 4.614, 11.053], [-11.188, 4.606, 11.054], [-6.384, 7.374, 11.061], [-9.587, 7.374, 11.056], [-12.783, 7.372, 11.062], [-1.586, 0.92, 12.757], [-4.788, 0.917, 12.753], [-7.975, 0.908, 12.761], [-3.204, 3.684, 12.763], [-6.392, 3.691, 12.755], [-9.583, 3.682, 12.732], [-4.788, 6.454, 12.792], [-7.981, 6.462, 12.759], [-11.182, 6.442, 12.758], [-4.75, 8.297, 13.915], [-7.985, 8.31, 13.862], [-11.164, 8.288, 13.866], [-1.583, 2.741, 13.862], [-4.801, 2.758, 13.865], [-7.974, 2.776, 13.857], [-3.209, 5.496, 13.918], [-6.409, 5.563, 13.91], [-9.602, 5.522, 13.86], [-3.212, 1.859, 15.042], [-6.39, 1.81, 15.04], [-9.546, 1.88, 15.031], [-4.876, 4.559, 15.046], [-8.029, 4.608, 15.027], [-11.157, 4.553, 15.03], [-6.395, 7.468, 15.047], [-9.542, 7.37, 15.039], [-12.689, 7.334, 15.044], [-12.542, 10.025, 17.165], [-10.685, 8.151, 17.149], [-8.766, 6.158, 17.156], [-11.687, 12.547, 17.184], [-9.849, 10.685, 17.146], [-15.116, 9.352, 17.208], [-13.274, 7.493, 17.331], [-11.371, 5.627, 17.211], [-14.326, 11.95, 17.085], [-8.061, 8.698, 17.138], [-15.784, 6.769, 17.316], [-18.695, 13.252, 17.323], [-16.876, 11.346, 17.169], [-12.847, 11.512, 19.447], [-10.994, 9.613, 19.456], [-9.171, 7.684, 19.453], [-7.328, 5.744, 19.488], [-10.248, 12.137, 19.49], [-15.426, 10.878, 19.452], [-13.594, 8.981, 19.497], [-11.733, 7.067, 19.497], [-14.682, 13.431, 19.45], [-17.999, 10.224, 19.453], [-16.186, 8.311, 19.491], [-14.32, 6.402, 19.535], [-17.242, 12.788, 19.495], [-13.212, 13.002, 21.645], [-11.369, 11.086, 21.645], [-9.525, 9.17, 21.645], [-7.682, 7.255, 21.645], [-5.838, 5.339, 21.645], [-15.793, 12.364, 21.645], [-13.95, 10.448, 21.645], [-12.106, 8.532, 21.645], [-10.262, 6.616, 21.645], [-18.374, 11.725, 21.645], [-16.53, 9.809, 21.645], [-14.687, 7.893, 21.645], [-12.843, 5.977, 21.645], [-12.475, 10.022, 23.832], [-10.631, 8.106, 23.832], [-8.788, 6.19, 23.832], [-11.737, 12.576, 23.832], [-9.894, 10.66, 23.832], [-15.056, 9.383, 23.832], [-13.212, 7.467, 23.832], [-11.369, 5.552, 23.832], [-14.318, 11.938, 23.832], [-8.05, 8.745, 23.832], [-15.793, 6.829, 23.832], [-18.743, 13.215, 23.832], [-16.899, 11.299, 23.832]]}, "structure_relaxed_by_DFT": {"cell_angstrom": [[-4.793, 8.302, 0.0], [-9.586, 0.0, 0.0], [0.0, 0.0, 29.332]], "elements": ["S", "S", "S", "S", "S", "S", "S", "S", "S", "Ti", "Ti", "Ti", "Ti", "Ti", "Ti", "Ti", "Ti", "Ti", "C", "C", "C", "C", "C", "C", "C", "C", "C", "Ti", "Ti", "Ti", "Ti", "Ti", "Ti", "Ti", "Ti", "Ti", "S", "S", "S", "S", "S", "S", "S", "S", "S", "Ti", "Ti", "Ti", "Ti", "Ti", "Ti", "Ti", "Ti", "Ti", "C", "C", "C", "C", "C", "C", "C", "C", "C", "Ti", "Ti", "Ti", "Ti", "Ti", "Ti", "Ti", "Ti", "Ti", "Rh", "Rh", "Rh", "Rh", "Rh", "Rh", "Rh", "Rh", "Rh", "Rh", "Rh", "Rh", "Rh", "Rh", "Rh", "Rh", "Rh", "Rh", "Rh", "Rh", "Rh", "Rh", "Rh", "Rh", "Rh", "Rh", "Rh", "Rh", "Rh", "Rh", "Rh", "Rh", "Rh", "Rh", "Rh", "Rh", "Rh", "Rh", "Rh", "Rh", "Rh", "Rh", "Rh", "Rh", "Rh", "Rh", "Rh", "Rh", "Rh", "Rh", "Rh", "Rh"], "positions_angstrom": [[-1.598, 0.922, 5.5], [-4.794, 0.922, 5.5], [-7.989, 0.922, 5.5], [-3.196, 3.69, 5.5], [-6.391, 3.69, 5.5], [-9.587, 3.69, 5.5], [-4.794, 6.457, 5.5], [-7.989, 6.457, 5.5], [-11.184, 6.457, 5.5], [-3.196, 1.845, 7.004], [-6.392, 1.845, 7.004], [-9.587, 1.845, 7.004], [-4.794, 4.612, 7.004], [-7.99, 4.612, 7.004], [-11.185, 4.612, 7.004], [-6.392, 7.38, 7.004], [-9.587, 7.38, 7.004], [-12.783, 7.38, 7.004], [-0.0, 0.0, 8.258], [-3.196, 0.0, 8.258], [-6.391, 0.0, 8.258], [-1.598, 2.768, 8.258], [-4.794, 2.768, 8.258], [-7.989, 2.768, 8.258], [-3.196, 5.535, 8.258], [-6.391, 5.535, 8.258], [-9.587, 5.535, 8.258], [-1.598, 0.922, 9.351], [-4.793, 0.922, 9.351], [-7.989, 0.922, 9.351], [-3.195, 3.69, 9.351], [-6.391, 3.69, 9.351], [-9.586, 3.69, 9.351], [-4.793, 6.457, 9.351], [-7.989, 6.457, 9.351], [-11.184, 6.457, 9.351], [-3.193, 1.843, 11.046], [-6.392, 1.847, 11.046], [-9.583, 1.841, 11.048], [-4.794, 4.616, 11.055], [-7.99, 4.615, 11.047], [-11.189, 4.609, 11.049], [-6.388, 7.377, 11.055], [-9.59, 7.376, 11.046], [-12.786, 7.376, 11.056], [-1.594, 0.924, 12.734], [-4.794, 0.92, 12.741], [-7.979, 0.921, 12.739], [-3.204, 3.679, 12.74], [-6.398, 3.691, 12.732], [-9.588, 3.687, 12.716], [-4.795, 6.457, 12.758], [-7.996, 6.464, 12.736], [-11.185, 6.448, 12.735], [-4.765, 8.303, 13.879], [-7.996, 8.313, 13.849], [-11.168, 8.296, 13.854], [-1.592, 2.753, 13.843], [-4.806, 2.757, 13.85], [-7.983, 2.777, 13.843], [-3.212, 5.508, 13.88], [-6.411, 5.559, 13.872], [-9.6, 5.526, 13.843], [-3.195, 1.855, 14.998], [-6.405, 1.841, 15.0], [-9.564, 1.879, 14.986], [-4.862, 4.568, 14.989], [-8.023, 4.614, 14.985], [-11.174, 4.57, 14.985], [-6.408, 7.449, 14.988], [-9.568, 7.358, 14.999], [-12.715, 7.356, 14.986], [-12.526, 10.017, 17.159], [-10.667, 8.132, 17.156], [-8.764, 6.166, 17.153], [-11.71, 12.548, 17.161], [-9.867, 10.682, 17.142], [-15.093, 9.369, 17.18], [-13.258, 7.479, 17.285], [-11.36, 5.602, 17.179], [-14.32, 11.946, 17.082], [-8.054, 8.715, 17.139], [-15.775, 6.781, 17.258], [-18.705, 13.248, 17.271], [-16.88, 11.339, 17.16], [-12.841, 11.516, 19.389], [-10.993, 9.615, 19.408], [-9.172, 7.687, 19.406], [-7.322, 5.752, 19.428], [-10.241, 12.146, 19.427], [-15.429, 10.87, 19.393], [-13.595, 8.975, 19.438], [-11.743, 7.07, 19.436], [-14.69, 13.437, 19.392], [-18.001, 10.225, 19.406], [-16.183, 8.304, 19.429], [-14.32, 6.402, 19.47], [-17.248, 12.791, 19.437], [-13.214, 13.005, 21.584], [-11.37, 11.09, 21.584], [-9.527, 9.174, 21.584], [-7.683, 7.258, 21.584], [-5.84, 5.342, 21.584], [-15.794, 12.367, 21.584], [-13.951, 10.451, 21.584], [-12.108, 8.535, 21.584], [-10.264, 6.619, 21.584], [-18.376, 11.728, 21.584], [-16.532, 9.812, 21.584], [-14.688, 7.896, 21.584], [-12.845, 5.981, 21.584], [-12.476, 10.025, 23.771], [-10.633, 8.109, 23.771], [-8.789, 6.194, 23.771], [-11.739, 12.58, 23.771], [-9.895, 10.664, 23.771], [-15.057, 9.386, 23.771], [-13.214, 7.471, 23.771], [-11.37, 5.555, 23.771], [-14.32, 11.941, 23.771], [-8.052, 8.748, 23.771], [-15.795, 6.832, 23.771], [-18.744, 13.218, 23.771], [-16.901, 11.302, 23.771]]}, "work_of_adhesion_is_capped": "The calculated work to part is larger than the metal's own work of cohesion, so the work of adhesion is the latter. The work to part is the interface's, and a margin of under about 0.1 J/m² doesn't settle which would break first.", "notes_on_the_results": {"warnings": ["By PET-MAD's energies of known phases, these two would react, by 0.08 eV an atom. This is their contact before any new phase has grown."]}, "run_times": ["search of a film's placings with PET-MAD (124 atoms): 37 s on 16 vCPUs (AMD EPYC).", "r²SCAN+rVV10 relaxation of a slab, 5 runs (52 to 124 atoms): 28 to 455 s each on 16 vCPUs (AMD EPYC, Intel Xeon)."]}